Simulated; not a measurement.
{"formula": "Mg2TiO4", "space_group": "P4_122", "property": "point defect", "of": {"defect": "Sm on Mg's site", "site": ["Mg", "4c", 0.2521, 0.2521, 0.375]}, "method": {"name": "r²SCAN supercell at one k-point, searched from several starting structures in PBEsol, relaxed in VASP, given its energies by single points in our DFT code, corrected for its size, and set against HSE06's band edges, with the 4f electrons of Sm held in the core, as many as Sm³⁺ has", "program": "VASP 6.6.1 for the supercells' structures, with our DFT code for their energies, our DFT code for the band edges and the permittivity, and pydefect 0.10.1 for the correction", "known_error": "This sort of defect wasn't checked systematically, but donors' levels deeper than 0.1 eV were 0.4 eV from measured ones on average, and anion vacancies' 0.6 eV; any level at which the 4f shell of Sm gains or loses an electron is missing, and so is any charge that needs one; formation energies were 0.5 eV off for Schottky and Frenkel pairs, nearly all in halides, and a like calculation of neutral oxygen vacancies was 0.8 eV off. All those tests but the oxygen vacancies' had VASP's energies for the supercells, and not our DFT code's. The cells weren't relaxed again in our DFT code, which would usually change the energies only slightly. A capture's relaxation and emission peak are more sensitive to that."}, "notes": ["Only the nearest neighbours are listed, so longer bonds may be left out. In such a compound of Ti, HSE06's gap may be too wide as well as too narrow, and the levels' depths err with it. The edges' error also passes into the formation energies of charged states, and of those with a shallow or localised carrier.", "The remaining notes are on the crystal's structure and ground state.", "In a wide-gap oxide of Ti, V, Nb, Ta, Mo or W, the gap in r²SCAN is typically 0 to 15% below the measured edge of absorption, by our tests."], "caution": "Some of these results are doubtful; see the notes after them.", "structure": {"cell": {"a": 5.978, "c": 8.396}, "sites": [["Mg", "4a", 0, 0.2485, 0], ["Mg", "4c", 0.2521, 0.2521, 0.375], ["Ti", "4b", 0.5, 0.2365, 0], ["O", "8d", 0.0266, 0.2627, 0.7523], ["O", "8d", 0.2607, 0.4831, 0.9834]], "relaxed_in": "r²SCAN", "starting_structure": "a calculated one from the Materials Cloud three-dimensional crystals database, as copied in the data set Massive Atomic Diversity"}, "values": {"host_band_gap_eV": 5.23, "stable_charges": [1, 0], "further_charges_may_be_stable": true, "transition_levels": [{"charges": "+1/0", "above_valence_band_eV": 4.25, "below_conduction_band_eV": 0.98, "kind": "electron localised at the defect"}], "formation_energy_with_fermi_level_at_valence_band_top_eV": {"+1": -2.98, "0": 1.27}, "formation_energy_with_fermi_level_in_mid_gap_eV": -0.36, "growth_for_these_energies": {"favours_the_defect": "most", "chemical_potentials_from_elements_at_0_K_eV": {"Sm": -2.77, "Mg": -1.3}, "in_equilibrium_with": ["the phases into which the crystal would decompose, in its place", "solid MgO from the Materials Project", "solid TiO from the Materials Project", "solid Sm₃Ti₄O₁₂ (structure by analogy)"]}, "unpaired_electrons_outside_4f_shells": {"+1": 0, "0": 1}, "capture_of_a_carrier": {"charge_before": 0, "captures": "hole", "zero_phonon_line_eV": 4.25, "relaxation_energy_eV": 0.97, "mean_phonon_energy_meV": 74, "huang_rhys_factor": 13.2, "classical_barrier_to_nonradiative_capture_eV": 2.78, "emission_peak_if_radiative_eV": 3.28, "emission_width_at_300_K_eV": 0.67}}, "ground_state": {"method": "r²SCAN", "program": "our DFT code", "energy_above_hull_meV_per_atom": 5, "magnetic_order": "none"}, "notes_on_the_results": {"notes": ["Charges from +1 to −1 were calculated, in a supercell of 112 atoms whose images lie 11.9 Å apart. There, at one mean-value k-point, away from Γ, VASP relaxed seven defect structures with PBEsol, and then, with r²SCAN, the best at each charge that the defect held. A relaxation stops, often at its first step in the second functional, once it is predicted to gain under 4 meV more in the first or 8 meV in the second, and that gain is counted. One that runs out of steps may have up to 50 meV left. The size correction (after Kumagai and Oba) uses a static permittivity of 13.0 to 18.7 by axis. Of two sites it is on the one that is lowest at a charge of +1, by 0.79 eV in PBEsol. Its other charges were started only there, and on another site its levels may differ.", "Aligned by the mean electrostatic potential, HSE06's valence-band top lies 0.74 eV below r²SCAN's, and its conduction-band bottom 0.54 eV above r²SCAN's, whose gap is 3.95 eV with the supercell's settings. Unless it is said below, a deep level stays put while those edges move, so its depth changes by that edge's shift.", "The formation energies and levels are from single points in our DFT code with r²SCAN, at the same k-point, on the structures that VASP relaxed: the perfect cell's and the defect's at a charge of +1, and also as the trapped electron distorts it. The elements' energies are our DFT code's too, as the chemical potentials are. The structures, the spins, the orbitals that decide which states count and the relaxation that follows a capture are VASP's. So are r²SCAN's own gap and band edges above, and the energy by which the perfect crystal traps a carrier, which therefore compares only roughly with the energies here. Our DFT code holds the 4f electrons of Sm in the core too, with an f projector that was set by agreement with VASP.", "At the level (+1/0) the electron is localised on a pair of Ti that were 3.03 Å apart. Its energy is taken from the orbital that it fills, in the distorted cell with that orbital empty, since r²SCAN would spread it out, and moves with the conduction-band bottom from r²SCAN to HSE06. It isn't known whether the defect can turn negative, since no starting structure put a second electron into the first one's distortion.", "At a charge of +1, it has 4 O at 2.16 Å, where Mg had 4 O at 1.98 Å. At a charge of 0 the defect has the localised electron. It is shared by two Ti, which close from 3.03 to 2.85 Å and hold 45% and 41% of its orbital.", "These energies put the crystal 5 meV per atom above its competing phases of other formulas, which is within the functional's error, so it is taken as level with them, which narrows the chemical potentials' range or fixes them.", "At a charge of 0 the defect can capture a hole from the valence-band top, which frees 4.25 eV. The atoms then move, by 1.4 amu^½ Å in mass-weighted distance, and give 0.97 eV to phonons, so the emission peaks at 3.28 eV. Of that relaxation, 0.35 eV is the correction for the cell's size, mostly for the ions' polarisation beyond it. The motion and its forces are only those within the cell. By the forces that set off that motion, the phonons' mean energy is 74 meV, and so the Huang–Rhys factor is 13. That makes the band 0.63 eV wide at half its height in the cold, and 0.67 eV at 300 K. The two states' parabolas cross 2.8 eV up, which is the classical barrier to capture without light. Any error in HSE06's gap passes into these energies. Stiff modes rule the phonons' mean energy, so the Huang–Rhys factor is a lower bound. This isn't the light of a transition within Sm's own d or f shells, which wasn't calculated. The hole is taken from its band's edge, though by this method it first traps itself in this crystal, by 0.76 eV, which would lower the zero-phonon line by as much. In our tests in GaN, this method's emission peaks were 0.15 to 0.9 eV too low.", "The 4f electrons of Sm are held in the core, so any band edge, level or trapping that they would bring is left out. At a charge of −1 the extra electrons spread widely from each of the search's usual starting structures that settled in PBEsol, whose conduction band lies too low. So two distorted starting structures were relaxed again at a k-point where that band lies 0.07 eV higher. None gave a settled structure with those electrons localised in the gap. A DX centre isn't ruled out.", "By this method an electron also traps itself in the perfect crystal, by 0.72 eV, so no more than the rest of its depth binds it to the defect.", "O₂ is taken as no richer than at 1000 K and 1 bar, and all else is at 0 K. With the Fermi level less than 2.98 eV above the valence-band top its energy is below zero, so it would form until it had pushed the Fermi level back."]}, "run_times": {"this_property": ["Our DFT code, r²SCAN single point, 2 runs: 13 s (28 atoms, 36 k-points) and 41 s (112 atoms, 1 k-point) on 4 vCPUs.", "Our DFT code, r²SCAN single point, 2 runs (112 atoms, 1 k-point, charged cell): 34 to 36 s each on 16 vCPUs (Intel Xeon).", "Our DFT code, HSE06 single point (28 atoms, 32 k-points): 52 s on 16 vCPUs (AMD EPYC).", "Our DFT code, r²SCAN single point with band energies, 2 runs (28 atoms, 64 k-points): 22 s (bands at 4 k-points) and 34 s (bands at 14 k-points) on 4 vCPUs.", "Our DFT code, r²SCAN DFPT Γ-point phonons, permittivity and Born charges with their ground state (28 atoms, 36 k-points, further k-points of its own for the field's response): 76 s on 16 vCPUs (AMD EPYC).", "pydefect, finite-size charge corrections, 14 runs: 2 to 3 s each on 4 vCPUs, summing to 35 s.", "Its runs, timed or not, include those on the perfect crystal, and any on an element, but not those behind its hull of competing phases."]}}